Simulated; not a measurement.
{"formula": "NaAgCl5", "space_group": "C2/c", "property": "Bader charges", "method": {"name": "r²SCAN+rVV10, with Bader's analysis of the density", "program": "our DFT code", "known_error": "In our tests on over 100 crystals, our DFT code's and VASP's mean charges of an element differed by 0.01 e in the median, and by about 0.3 e at most, in perchlorates, where our DFT code's match a calculation with all the electrons."}, "notes": ["Sites are numbered by element in the order of the structure's list, and are given only where an element's atoms differ by 0.05 e or more.", "A Bader charge is not an oxidation state: in a salt it's usually smaller, and in an alloy it also counts how the atoms share the space.", "Our own script averages the atoms' charges, and gives any maximum of the density on a bond between two like atoms of a non-metal or metalloid to those atoms.", "Electrons between the atoms, as in an electride, count as an atom's unless the density has a maximum there."], "caution": "The crystal's structure or ground state is in some doubt; see the notes after the results.", "values": {"mean_charges_e": {"Na": 0.88, "Ag": 0.82, "Cl": -0.34}, "charges_of_unlike_sites_e": {"Cl1": -0.45, "Cl2": -0.57, "Cl3": -0.05}, "mean_basin_volumes_Å3": {"Na": 9.4, "Ag": 20.1, "Cl": 30.3}}, "structure": {"cell": {"a": 9.877, "b": 12.016, "c": 7.554, "beta": 114.98}, "sites": [["Na", "4e", 0, 0.052, 0.25], ["Ag", "4c", 0.25, 0.25, 0], ["Cl", "4e", 0, 0.7123, 0.25], ["Cl", "8f", 0.1803, 0.069, 0.0617], ["Cl", "8f", 0.2544, 0.169, 0.5429]], "relaxed_in": "r²SCAN+rVV10", "starting_structure": "a calculated one from the Alexandria database"}, "ground_state": {"method": "r²SCAN+rVV10", "program": "our DFT code", "energy_above_hull_meV_per_atom": 83, "magnetic_order": "none"}, "notes_on_the_results": {"notes": ["The basins leave out 11% of the cell, where the density is under 0.001 electrons per bohr³.", "The remaining notes are on the crystal's structure and ground state.", "The crystal's relaxation moved far from the starting structure.", "Started from a learned potential's guess instead, DFT relaxes the crystal into another form, with space group C2/c and 26.43 Å³ per atom, which is 14 meV per atom lower.", "Another structure of this formula, one from Alexandria in space group C2/c too but with its atoms arranged differently, lies 14 meV per atom below the crystal.", "The ground state's bands, in r²SCAN+rVV10, touch or overlap only slightly, and that functional can close a real gap."]}, "run_times": {"this_property": ["Our DFT code, r²SCAN+rVV10 single point with Bader charges (14 atoms, 216 k-points): 25 s on 16 vCPUs (Intel Xeon)."]}}